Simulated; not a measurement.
{"formula": "AgIn2SbTe2", "space_group": "Cmc2_1", "property": "point defect", "of": {"defect": "Te on Sb's site"}, "method": {"name": "r²SCAN+rVV10 supercell at one k-point, searched from several starting structures in PBEsol, corrected for its size, and set against HSE06's band edges", "program": "VASP 6.6.1, with our DFT code for the band edges and the permittivity, and pydefect 0.10.1 for the correction"}, "notes": ["The remaining notes are on the crystal's structure and ground state.", "r²SCAN+rVV10 puts Cu's and Ag's filled d levels too high, so such a compound's gap is typically 0.6 to 1.1 eV too narrow, and can close."], "caution": "Some of these results are doubtful; see the notes after them.", "structure": {"cell": {"a": 13.727, "b": 7.895, "c": 7.571}, "sites": [["Ag", "4a", 0, 0.1789, 0], ["In", "8b", 0.154, 0.3202, 0.4859], ["Sb", "4a", 0, 0.1376, 0.3532], ["Te", "8b", 0.168, 0.3369, 0.8666]], "relaxed_in": "r²SCAN+rVV10", "starting_structure": "a calculated one from the Alexandria database"}, "values": {"host_band_gap_eV": 0.47, "stable_charges": [1, -1], "further_charges_may_be_stable": true, "transition_levels": [{"charges": "+1/-1", "above_valence_band_eV": 0.42, "below_conduction_band_eV": 0.05}], "formation_energy_with_fermi_level_at_valence_band_top_eV": {"+1": -0.29, "-1": 0.55}, "formation_energy_with_fermi_level_in_mid_gap_eV": -0.05, "growth_for_these_energies": {"favours_the_defect": "most", "chemical_potentials_from_elements_at_0_K_eV": {"Te": -0.42, "Sb": 0.0}, "in_equilibrium_with": ["the phases into which the crystal would decompose, in its place", "elemental Ag", "elemental Sb", "solid InTe (structure by analogy)", "solid AgInTe₂ from the Materials Project"]}, "opposite_growth": {"chemical_potentials_from_elements_at_0_K_eV": {"Te": -0.47, "Sb": 0.0}, "in_equilibrium_with": ["the phases into which the crystal would decompose, in its place", "solid InTe (structure by analogy)", "solid InSb from the Materials Project"], "adds_to_formation_energy_eV": 0.05}}, "ground_state": {"method": "r²SCAN+rVV10", "program": "our DFT code", "energy_above_hull_meV_per_atom": 85, "magnetic_order": "none"}, "notes_on_the_results": {"notes": ["Charges from +1 to −3 were calculated, in a supercell of 48 atoms whose images lie 10.9 Å apart. There, at one mean-value k-point, away from Γ, VASP relaxed 22 defect structures with PBEsol, and then, with r²SCAN+rVV10, the best at each charge that the defect held. A relaxation stops, often at its first step in the second functional, once it is predicted to gain under 4 meV more in the first or 8 meV in the second, and that gain is counted. One that runs out of steps may have up to 50 meV left. The size correction (after Kumagai and Oba) uses a static permittivity of 13.1 to 16.0 by axis, from our DFT code's perturbation theory with r²SCAN. That functional gives this crystal a direct gap of only 0.37 eV, so the permittivity is a rough one, from a coarse k-mesh that avoids the points of high symmetry.", "Aligned by the mean electrostatic potential, HSE06's valence-band top lies 0.17 eV below r²SCAN+rVV10's, and its conduction-band bottom 0.07 eV above r²SCAN+rVV10's, whose gap is 0.23 eV with the supercell's settings. These values leave out spin–orbit coupling, which narrows the ground state's gap by 0.08 eV. Unless it is said below, a deep level stays put while those edges move, so its depth changes by that edge's shift.", "The level (+1/−1) takes more than one electron at once, but there the charge 0 lies 0.04 eV higher by a hydrogen-like estimate, so near that a negative U isn't shown.", "At a charge of +1, it has 2 Ag at 2.76 to 2.84 Å and 2 In at 2.81 Å, where Sb had 2 Ag at 2.69 to 2.73 Å and 2 In at 2.75 Å. At a charge of −1, it has 2 In at 2.73 to 3.02 Å and 2 Ag at 2.76 to 2.85 Å, where Sb had 2 Ag at 2.69 to 2.73 Å and 2 In at 2.75 Å, and lies 0.3 Å off the site, and one In atom has moved 2.3 Å off its site.", "These energies put the crystal 85 meV per atom above its competing phases of other formulas, so it is taken as level with them, which narrows the chemical potentials' range or fixes them.", "With the Fermi level at the valence-band top, the formation energy is 2.54 eV at a charge of −3. By these runs that charge is never stable, and in a larger cell the defect may not keep it.", "With the Fermi level less than 0.29 eV above the valence-band top its energy is below zero, so it would form until it had pushed the Fermi level back. No growth is in equilibrium with so unstable a crystal. Its own atoms' chemical potentials are on average 0.08 eV higher than those that are used, and one element's may be many times that, which would shift the formation energies, but not the levels.", "The level (+1/−1) lies so near the conduction-band bottom that the charge −1 may not be stable. Only the nearest neighbours are listed, so longer bonds may be left out."], "on_the_method": {"known_error": "This sort of defect wasn't checked systematically, but donors' levels deeper than 0.1 eV were 0.4 eV from measured ones on average, and anion vacancies' 0.6 eV; formation energies were 0.5 eV off for Schottky and Frenkel pairs, nearly all in halides, and a like calculation of neutral oxygen vacancies was 0.8 eV off."}}, "run_times": {"this_property": ["Our DFT code, r²SCAN single point, 2 runs (12 atoms): 17 s (3×3×3 k-mesh) and 32 s (96 k-points) on 4 vCPUs (AMD EPYC).", "Our DFT code, r²SCAN single point with band energies (12 atoms, 72 k-points, bands at 76 k-points): 24 s on 16 vCPUs (AMD EPYC).", "Our DFT code, r²SCAN single point with band energies, 5 runs (12 atoms, 72 k-points): from 34 s (bands at 7 k-points) to 37 s (bands at 10 k-points) on 4 vCPUs (AMD EPYC), summing to 2.9 min.", "Our DFT code, HSE06 single point with band energies, 2 runs (12 atoms, 36 k-points): 3.8 min (bands at 4 k-points) and 5.8 min (bands at 3 k-points) on 16 vCPUs (Intel Xeon).", "Our DFT code, HSE06 single point (12 atoms, 36 k-points): 4.2 min on 16 vCPUs (Intel Xeon).", "Our DFT code, r²SCAN single point with band energies (12 atoms, 60 k-points, bands at 4 k-points): 22 s on 4 vCPUs (Intel Xeon).", "Our DFT code, r²SCAN DFPT permittivity and Born charges with their ground state (12 atoms, 3×3×3 k-mesh): 3.1 min on 16 vCPUs (AMD EPYC).", "Our DFT code, r²SCAN DFPT Γ-point phonons with their ground state (12 atoms, 3×3×3 k-mesh): 54 min on 16 vCPUs (Intel Xeon).", "pydefect, finite-size charge corrections, 22 runs: 2 to 4 s each on 4 vCPUs (Intel Xeon), summing to 60 s.", "Its runs, timed or not, include those on the perfect crystal, and any on an element, but not those behind its hull of competing phases."]}}